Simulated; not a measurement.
{"formula": "NaCaGdF6", "space_group": "P3", "property": "band gap", "method": {"name": "HSE06, without phonons or spin–orbit coupling", "program": "dft", "known_error": "In our tests on 19 halides to which it gave over 6 eV, HSE06 was 2 eV narrower than the measured gap on average."}, "notes": ["Whether the gap is direct is judged in the zone of the magnetic cell, which is twice as large as the crystal's primitive cell and folds its bands.", "HSE06 with spin–orbit coupling isn't set up here for magnets.", "The remaining notes are on the crystal's structure and ground state.", "r²SCAN can choose the wrong magnetic order, or give one to a crystal that really has none."], "caution": "The crystal's structure or ground state is in some doubt; see the notes after the results.", "values": {"band_gap_eV": 9.79, "gap_type": "direct", "least_direct_gap_eV": 9.79, "band_gap_with_spin_orbit_eV": null}, "structure": {"cell": {"a": 5.986, "c": 3.598}, "sites": [["Na", "1a", 0, 0, 0], ["Ca", "1b", "1/3", "2/3", 0.2333], ["Gd", "1c", "2/3", "1/3", 0.7201], ["F", "3d", 0.0761, 0.6914, 0.7291], ["F", "3d", 0.3955, 0.0895, 0.2226]], "relaxed_in": "r²SCAN", "starting_structure": "a calculated one, made by putting other elements into a structure from the Materials Project or the Crystallography Open Database and relaxing it with the learned potential PET-OMat"}, "ground_state": {"method": "r²SCAN", "program": "dft", "energy_above_hull_meV_per_atom": 0, "band_gap_eV": 6.58, "magnetic_order": "antiferromagnetic", "kind_of_order_is_decided_in_this_method": false}, "notes_on_the_results": {"notes": ["The remaining notes are on the crystal's structure and ground state.", "The magnetic order is undecided, since the lowest states are too close to rank with confidence.", "The gap depends on the order: in r²SCAN and on the same k-points, another state, with a net moment of 7.0 μB per formula unit, has a gap that is 0.12 eV narrower."]}, "run_times": {"this_property": ["HSE06 single point (18 atoms, 24 k-points, spin-polarised): 17 s on 16 vCPUs (Intel Xeon)."]}}